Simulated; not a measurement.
{"material": "amorphous SiO₂/largely crystalline HfO₂ with an oxide layer of 50% Dy and 50% Ta", "family": "dipole layers between amorphous silica and largely crystalline hafnia", "design": {"dopant": "Ta", "codopant": "Dy", "share": 50}, "added_cations_1e14_per_cm2": {"Dy": 3.63, "Ta": 3.63}, "method": "Learned potentials made this structure. NEP89 quenched the two films, and PET-MAD relaxed them, and then, with every mass set to 25 u, melted the middle of the stack at 5000 K, held it at 3200 K for 4.5 ps, cooled it to 1400 K in 9 ps and then to 100 K, and relaxed it. r²SCAN in our DFT code at 500 eV (PAW, Γ point, dipole correction) then relaxed it for up to 12 steps, towards 0.12 eV/Å. Atoms tagged 0 stayed where the potentials put them, and those tagged 2 moved as one body. The undoped stacks' and crystalline oxides' values were calculated beforehand in our DFT code, with the same PAW files. A threshold shift is the vacuum step of a blank, which is the same stack with a layer of HfO₂, less this stack's. The learned potential is poor for open 4f shells, so it melted Y in place of Dy, and only the DFT relaxation tells the two apart. There Dy is trivalent, with its 4f electrons held in the core, so their levels are left out of the gap.", "check_against_measurements": "This method missed its check: for six elements, differences between mean shifts were 0.32 V off, where 0.25 was allowed and predicting no change gives 0.44. That supports a large change's direction, and not its size. The other quantities are unchecked. Measured with Dy alone, in other stacks: about −0.25 V from a 1 nm cap, of which an unknown share reached the interface (Van Elshocht et al., Journal of Vacuum Science and Technology B 27, 209, 2009).", "limits": "There is no silicon channel, gate metal or fixed charge, and the layer was put at the interface by hand. The potentials have no explicit long-range electrostatics. PET-MAD's energies favour large dipoles more than r²SCAN's do, so it probably exaggerates differences between layers. The slab's free faces can set its gap. The melt's height is fixed by an assumed volume for each oxide, which the added thickness mostly repeats.", "note": "This is one small glass. Its step scatters from glass to glass by 0.6 to 1.2 V, depending on the layer, so only the mean of many is a prediction. A state's shares are as our DFT code divides it among the atoms, and another division would give other shares.", "caution": "Some of these results are doubtful; see the notes after them.", "zero_of_the_shifts": "The blank only adds HfO₂ to HfO₂, which should shift nothing, yet its vacuum step lies 0.26 ± 0.05 V from that of the stack with no layer, for an unknown cause. So the zero of these shifts is unsure by about that much, and those from the blank were mostly more negative than the measured ones. This layer's mean shift is negative from the blank and positive from the stack with no layer, so the calculation doesn't show which way it moves a threshold.", "threshold_shift_of_all_cells_V": {"mean": -0.116, "standard_error": 0.074, "cells": 128, "mean_from_the_stack_with_no_layer": 0.149}, "r2SCAN": {"vacuum_step_hafnia_less_silica_eV": -1.324, "slab_gap_eV": 3.892, "highest_filled_state_shares": {"Si": 0.02, "O": 0.95, "Hf": 0.0, "Dy": 0.01, "Ta": 0.01}, "lowest_empty_state_shares": {"Si": 0.0, "O": 0.38, "Hf": 0.11, "Dy": 0.04, "Ta": 0.47}, "threshold_shift_V": 0.703, "largest_force_left_eV_per_angstrom": 0.073, "dopants": {"Dy": {"effective_coordination_number": 5.15, "oxygen_bond_angstrom": 2.275, "share_of_its_oxygens_on_Si": 0.52, "share_of_its_oxygens_on_Hf": 0.38}, "Ta": {"effective_coordination_number": 5.03, "oxygen_bond_angstrom": 1.944, "share_of_its_oxygens_on_Si": 0.25, "share_of_its_oxygens_on_Hf": 0.55}}, "Si_O_Si_bridges": 43, "oxygens_on_one_Si": 10, "O_O_bonds": 0}, "structure_from_the_learned_potentials": {"cell_angstrom": [10.5, 10.5, 30.0], "elements": "Si O O Si Si O O O O Si O O O Si O Si O Si O O O O Si O Si Si Si Si O O Si O O O Si Si Si Si O O O O Si O O O Si O O O O O O O O Si O O O O O O O O O Si O Si O Si O Si O O O Hf O O Hf O Hf Hf Hf O O Hf Hf O Hf O O O Hf O Hf O O O O O Hf Hf O O Hf O Hf O O O O O O Hf Hf O O Hf O O O O O Hf O Hf O O O Hf O Hf O O O Hf Hf O O Hf O O O O O O O O O O Dy O Dy O Ta O O Ta O O O O Dy Dy O Ta Ta O", "tags": "011110101110101011011100011100110011010010000101001111111101111000100001212211212121211222211211112122212211112111122122121122222212211212112121111111111111111111111111", "positions_angstrom": [[6.169, 8.598, 8.7], [10.268, 0.221, 12.52], [9.912, 3.2, 9.965], [8.824, 0.554, 11.858], [7.967, 6.042, 12.04], [3.147, 6.063, 6.941], [1.706, 7.715, 11.7], [7.966, 6.501, 6.198], [5.451, 8.209, 10.041], [7.534, 8.54, 13.247], [7.936, 2.865, 18.789], [3.481, 0.656, 8.361], [6.607, 5.254, 12.519], [1.668, 5.991, 7.631], [7.819, 6.785, 10.619], [1.436, 3.488, 6.332], [3.101, 7.619, 13.962], [0.611, 0.084, 13.869], [7.749, 8.847, 8.892], [10.033, 4.102, 14.764], [5.003, 1.317, 10.37], [0.07, 9.536, 14.985], [9.06, 3.06, 6.678], [9.16, 4.525, 7.322], [2.323, 1.757, 8.549], [10.227, 4.14, 11.242], [5.009, 5.139, 12.177], [0.96, 7.018, 10.463], [2.502, 4.258, 5.319], [5.231, 5.897, 5.541], [8.719, 7.749, 9.643], [8.886, 4.685, 12.039], [0.892, 1.212, 9.07], [1.892, 6.64, 9.111], [4.974, 7.985, 11.536], [0.726, 3.24, 14.006], [6.396, 6.218, 6.685], [2.608, 8.567, 12.788], [6.425, 4.864, 7.622], [9.197, 1.808, 7.711], [8.483, 7.173, 13.06], [5.918, 7.503, 7.541], [6.14, 3.351, 7.045], [2.119, 2.193, 6.996], [5.834, 2.175, 8.115], [2.891, 2.748, 9.747], [3.899, 4.96, 5.968], [3.852, 9.072, 11.863], [10.445, 3.09, 5.737], [4.702, 3.563, 6.296], [9.572, 6.779, 16.161], [2.015, 9.975, 13.37], [0.466, 5.516, 10.865], [0.508, 3.306, 12.402], [4.417, 6.455, 11.512], [4.039, 2.516, 10.894], [4.844, 3.903, 11.137], [9.042, 0.751, 10.224], [7.493, 2.953, 6.163], [4.283, 4.838, 13.598], [10.179, 8.072, 10.295], [7.965, 9.695, 12.172], [2.138, 3.815, 14.45], [9.209, 6.753, 8.529], [0.376, 6.528, 6.711], [5.028, 0.92, 8.779], [8.226, 1.86, 12.546], [9.854, 1.72, 9.194], [5.696, 10.062, 8.279], [9.309, 6.097, 7.081], [1.32, 4.409, 7.692], [9.272, 5.201, 15.887], [7.345, 10.048, 22.863], [3.398, 6.146, 18.719], [2.091, 2.313, 24.629], [5.595, 3.684, 23.154], [7.198, 8.471, 18.958], [1.882, 3.165, 17.346], [3.847, 6.268, 24.256], [2.051, 8.695, 20.939], [2.095, 3.683, 23.156], [5.628, 9.84, 19.154], [9.094, 8.934, 23.156], [7.344, 5.7, 18.695], [5.598, 5.122, 24.68], [7.391, 2.015, 20.619], [0.319, 7.242, 20.563], [7.343, 7.522, 22.672], [0.347, 6.269, 24.256], [0.342, 7.521, 22.672], [9.095, 7.564, 24.629], [5.528, 0.838, 20.476], [2.08, 10.008, 19.161], [5.597, 10.373, 24.679], [1.995, 4.725, 19.39], [5.68, 3.273, 21.043], [8.977, 3.447, 21.035], [0.264, 3.313, 19.206], [2.092, 7.563, 24.631], [0.619, 1.65, 14.55], [2.094, 8.933, 23.158], [7.347, 6.269, 24.255], [3.84, 7.521, 22.673], [0.139, 0.714, 18.869], [0.345, 1.02, 24.254], [0.345, 10.047, 22.866], [0.315, 1.933, 20.634], [5.411, 6.139, 20.24], [2.108, 0.917, 20.641], [2.126, 3.435, 21.014], [0.341, 2.271, 22.67], [1.622, 9.957, 17.147], [2.081, 6.128, 20.878], [9.07, 4.66, 19.275], [7.172, 7.119, 20.487], [9.095, 10.372, 24.68], [3.838, 2.271, 22.67], [5.271, 5.282, 18.231], [0.347, 4.798, 22.866], [2.096, 10.372, 24.68], [1.666, 7.238, 16.456], [5.592, 2.314, 24.625], [5.915, 0.135, 17.232], [3.736, 7.355, 20.465], [2.098, 5.121, 24.681], [3.845, 1.02, 24.254], [9.092, 2.314, 24.625], [3.845, 4.797, 22.866], [5.593, 7.564, 24.628], [9.095, 3.685, 23.154], [7.526, 0.53, 19.0], [7.346, 1.02, 24.252], [3.844, 10.047, 22.866], [9.105, 0.831, 20.893], [3.611, 1.782, 15.562], [5.594, 8.935, 23.155], [3.933, 2.203, 20.542], [7.34, 2.273, 22.669], [5.408, 6.75, 16.886], [9.151, 9.794, 19.314], [9.096, 5.123, 24.68], [9.138, 8.632, 20.952], [7.346, 4.8, 22.864], [5.583, 8.602, 20.981], [0.458, 8.573, 18.965], [8.3, 1.931, 16.076], [7.756, 5.138, 15.368], [3.616, 1.14, 18.598], [4.051, 4.43, 16.555], [9.556, 4.334, 17.223], [7.505, 7.675, 16.577], [5.734, 2.672, 14.182], [3.474, 6.399, 15.64], [3.865, 3.676, 19.094], [0.432, 8.598, 16.636], [5.722, 2.973, 17.479], [7.428, 8.833, 14.798], [3.929, 2.935, 14.06], [8.967, 6.152, 20.714], [0.308, 5.834, 19.064], [3.824, 8.907, 19.032], [3.464, 2.165, 12.398], [7.73, 3.347, 13.961], [10.421, 2.274, 17.175], [9.122, 9.163, 17.331], [3.648, 2.617, 17.261], [7.036, 1.656, 17.403], [6.104, 8.023, 12.666]]}, "structure_after_r2SCAN": {"cell_angstrom": [10.5, 10.5, 30.0], "elements": "Si O O Si Si O O O O Si O O O Si O Si O Si O O O O Si O Si Si Si Si O O Si O O O Si Si Si Si O O O O Si O O O Si O O O O O O O O Si O O O O O O O O O Si O Si O Si O Si O O O Hf O O Hf O Hf Hf Hf O O Hf Hf O Hf O O O Hf O Hf O O O O O Hf Hf O O Hf O Hf O O O O O O Hf Hf O O Hf O O O O O Hf O Hf O O O Hf O Hf O O O Hf Hf O O Hf O O O O O O O O O O Dy O Dy O Ta O O Ta O O O O Dy Dy O Ta Ta O", "tags": "011110101110101011011100011100110011010010000101001111111101111000100001212211212121211222211211112122212211112111122122121122222212211212112121111111111111111111111111", "positions_angstrom": [[6.169, 8.598, 8.7], [10.307, 0.166, 12.332], [9.851, 3.206, 9.893], [8.825, 0.448, 11.742], [7.906, 5.981, 11.972], [3.147, 6.063, 6.941], [1.681, 7.652, 11.716], [7.966, 6.501, 6.198], [5.396, 8.19, 9.994], [7.494, 8.453, 13.164], [7.809, 2.316, 18.402], [3.481, 0.656, 8.361], [6.543, 5.202, 12.452], [1.668, 5.991, 7.631], [7.78, 6.754, 10.569], [1.436, 3.488, 6.332], [3.151, 7.534, 13.914], [0.537, -0.033, 13.733], [7.749, 8.847, 8.892], [9.848, 3.957, 14.51], [4.978, 1.305, 10.372], [-0.153, 9.386, 14.729], [9.06, 3.06, 6.678], [9.16, 4.525, 7.322], [2.323, 1.757, 8.549], [10.18, 4.115, 11.175], [4.942, 5.102, 12.105], [0.942, 6.994, 10.456], [2.502, 4.258, 5.319], [5.231, 5.897, 5.541], [8.706, 7.74, 9.64], [8.812, 4.62, 11.94], [0.892, 1.212, 9.07], [1.892, 6.64, 9.111], [4.913, 7.938, 11.473], [0.622, 3.121, 13.867], [6.396, 6.218, 6.685], [2.606, 8.499, 12.781], [6.425, 4.864, 7.622], [9.197, 1.808, 7.711], [8.441, 7.077, 13.022], [5.918, 7.503, 7.541], [6.14, 3.351, 7.045], [2.119, 2.193, 6.996], [5.834, 2.175, 8.115], [2.884, 2.769, 9.714], [3.899, 4.96, 5.968], [3.815, 9.037, 11.833], [10.445, 3.09, 5.737], [4.702, 3.563, 6.296], [9.408, 6.499, 16.024], [1.982, 9.882, 13.377], [0.436, 5.489, 10.844], [0.452, 3.194, 12.265], [4.346, 6.416, 11.436], [4.004, 2.509, 10.878], [4.844, 3.881, 11.056], [9.019, 0.689, 10.131], [7.493, 2.953, 6.163], [4.218, 4.787, 13.518], [10.158, 8.048, 10.312], [7.996, 9.583, 12.1], [1.978, 3.779, 14.354], [9.209, 6.753, 8.529], [0.376, 6.528, 6.711], [5.028, 0.92, 8.779], [8.193, 1.734, 12.419], [9.854, 1.72, 9.194], [5.696, 10.062, 8.279], [9.309, 6.097, 7.081], [1.32, 4.409, 7.692], [9.118, 4.94, 15.692], [7.067, 9.503, 22.5], [3.128, 5.636, 18.286], [1.813, 1.768, 24.266], [5.317, 3.139, 22.79], [6.935, 7.976, 18.58], [1.68, 2.73, 17.084], [3.569, 5.723, 23.893], [1.777, 8.177, 20.586], [1.817, 3.138, 22.793], [5.354, 9.362, 18.788], [8.816, 8.39, 22.793], [7.081, 5.17, 18.408], [5.32, 4.578, 24.316], [7.118, 1.509, 20.25], [0.057, 6.759, 20.199], [7.066, 6.978, 22.309], [0.069, 5.724, 23.893], [0.064, 6.976, 22.308], [8.817, 7.019, 24.266], [5.251, 0.32, 20.15], [1.822, 9.524, 18.857], [5.319, 9.828, 24.316], [1.731, 4.22, 19.024], [5.421, 2.764, 20.671], [8.707, 2.929, 20.682], [0.015, 2.853, 18.878], [1.814, 7.018, 24.268], [0.492, 1.532, 14.44], [1.816, 8.388, 22.794], [7.069, 5.724, 23.892], [3.562, 6.976, 22.31], [-0.144, 0.267, 18.55], [0.067, 0.475, 23.891], [0.067, 9.502, 22.502], [0.034, 1.447, 20.28], [5.132, 5.636, 19.875], [1.825, 0.416, 20.321], [1.862, 2.923, 20.651], [0.063, 1.726, 22.306], [1.4, 9.62, 16.865], [1.837, 5.629, 20.501], [8.823, 4.179, 18.962], [6.915, 6.622, 20.126], [8.817, 9.828, 24.316], [3.56, 1.726, 22.307], [5.047, 4.778, 17.9], [0.069, 4.254, 22.503], [1.818, 9.827, 24.317], [1.414, 6.953, 16.073], [5.314, 1.769, 24.262], [5.629, -0.29, 16.879], [3.471, 6.841, 20.084], [1.82, 4.576, 24.318], [3.567, 0.475, 23.891], [8.814, 1.769, 24.262], [3.567, 4.253, 22.503], [5.315, 7.019, 24.264], [8.817, 3.14, 22.79], [7.216, 0.046, 18.654], [7.068, 0.476, 23.889], [3.566, 9.502, 22.503], [8.813, 0.326, 20.554], [3.373, 1.402, 15.256], [5.316, 8.39, 22.792], [3.673, 1.704, 20.209], [7.062, 1.728, 22.306], [5.187, 6.274, 16.606], [8.87, 9.342, 18.976], [8.818, 4.578, 24.316], [8.853, 8.12, 20.582], [7.068, 4.255, 22.5], [5.322, 8.083, 20.611], [0.187, 8.124, 18.602], [8.087, 1.588, 15.728], [7.584, 4.987, 15.21], [3.369, 0.629, 18.312], [3.927, 3.863, 16.097], [9.347, 3.937, 16.929], [7.254, 7.264, 16.268], [5.639, 2.502, 14.159], [3.244, 6.041, 15.397], [3.616, 3.208, 18.768], [0.178, 8.294, 16.317], [5.487, 2.481, 17.305], [7.277, 8.701, 14.705], [3.859, 2.886, 14.108], [8.711, 5.653, 20.394], [0.05, 5.364, 18.733], [3.553, 8.411, 18.683], [3.397, 2.229, 12.365], [7.58, 3.22, 13.74], [10.156, 1.836, 16.867], [8.862, 8.858, 16.997], [3.416, 2.086, 16.998], [6.813, 1.192, 17.028], [6.087, 7.943, 12.544]]}, "notes_on_the_results": {"known_limit": "Where our DFT code holds a lanthanide's 4f shell in the core, it uses pslibrary's PAW files with an added f projector. That projector was set by agreement with VASP, so a repeat in VASP isn't wholly independent. "}, "run_times": ["melt and quench of 2 cells with the learned potential PET-MAD, 64 runs (168 atoms): 2,017 to 6,355 s each on 4 vCPUs (AMD EPYC, Intel Xeon).", "r²SCAN relaxation in our DFT code, 128 runs (168 atoms): 111 to 1,017 s each on 16 vCPUs (AMD EPYC, Intel Xeon).", "HSE06 single point in our DFT code, 4 runs (168 atoms): 610 to 1,222 s each on 16 vCPUs (AMD EPYC, Intel Xeon)."]}